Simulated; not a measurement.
{"series": "Core levels of the products of the adsorption of SOCl2 on the close-packed faces of bare metals", "what_changes": "the metal", "about": "These values are gathered from the members' own records, and the series may have further members that aren't given here. A pair of members is compared in the methods that have both. The methods disagree on it if two put it in opposite orders, each by more than any stated margin, and it's otherwise too close to tell if one is within that margin. Signs are counted likewise. A percentage is null where the mean size is within the margin. Agreement between methods doesn't show that they're right.", "quantities": [{"quantity": "Cl 2p3/2 binding energy from the Fermi level, in eV", "methods_and_checks": ["Plane-wave PAW DFT in VASP 6.6.1, as the difference of total energies with and without a core hole, corrected on a surface for the hole's periodic images. Each functional takes the same structure, which r²SCAN+rVV10 in our DFT code relaxed, mostly from a learned potential's proposal. Each element's binding energies are tied to one measured line, so the functionals' agreement on their size shows little, and it's their changes between members that test them. The runs have a frozen core, and on our test molecules r²SCAN's 2p shifts of Al, Si, P and S were on average 6 to 7% larger than all-electron PySCF's, by up to 0.6 eV, and some metals' were off by as large a share or more. A small shift whose initial- and final-state parts nearly cancel can be off by a larger one. A member with unlike atoms of an element gives the sort that its note names. Unless the quantity names an element, that atom can be of another element from one member to the next, as the one that binds comes first. Outside metals each face has its own zero, its vacuum level, so a change of binding energy between faces includes that of their potentials, and spectra wouldn't show it as it stands. Members can differ in their site and coverage, and their own records have the known errors."], "members": [{"member": "bare Co(0001)", "note": "2p3/2 of Cl, bonded to 3 Co of the surface", "r²SCAN": 198.6, "RPBE": 198.63, "PBEsol": 198.64}, {"member": "bare Cu(111)", "note": "2p3/2 of Cl, bonded to 3 Cu of the surface", "r²SCAN": 198.25, "RPBE": 198.33, "PBEsol": 198.35}, {"member": "bare Mo(110)", "note": "2p3/2 of Cl, bonded to 3 Mo of the surface", "r²SCAN": 199.34, "RPBE": 199.38, "PBEsol": 199.41}, {"member": "bare Ru(0001)", "note": "2p3/2 of Cl, bonded to 3 Ru of the surface", "r²SCAN": 198.81, "RPBE": 198.89, "PBEsol": 198.94}, {"member": "bare Rh(111)", "note": "2p3/2 of Cl, bonded to 3 Rh of the surface", "r²SCAN": 198.56, "RPBE": 198.65, "PBEsol": 198.7}, {"member": "bare W(110)", "note": "2p3/2 of Cl, bonded to 3 W of the surface; its sort is unchecked against measurements", "r²SCAN": 199.59, "RPBE": 199.65, "PBEsol": 199.67}, {"member": "bare Ir(111)", "note": "2p3/2 of Cl, bonded to 3 Ir of the surface", "r²SCAN": 198.69, "RPBE": 198.78, "PBEsol": 198.83}], "agreement": {"margin": 0.1, "all methods": {"on_each_member's_sign": {"agree": 7, "disagree": 0}, "on_each_pair's_order": {"agree": 19, "disagree": 0, "too_close_to_tell": 2}}, "RPBE against r²SCAN": {"on_each_member's_sign": {"agree": 7, "disagree": 0}, "on_each_pair's_order": {"agree": 19, "disagree": 0, "too_close_to_tell": 2}, "mean_difference": 0.0671, "mean_absolute_difference_as_percent_of_the_mean_size": 0.0, "mean_absolute_difference_in_changes_between_members_as_percent_of_their_mean_size": 5.2}, "PBEsol against r²SCAN": {"on_each_member's_sign": {"agree": 7, "disagree": 0}, "on_each_pair's_order": {"agree": 19, "disagree": 0, "too_close_to_tell": 2}, "mean_difference": 0.1, "mean_absolute_difference_as_percent_of_the_mean_size": 0.1, "mean_absolute_difference_in_changes_between_members_as_percent_of_their_mean_size": 8.5}}}, {"quantity": "shift from free SOCl2's Cl bonded to S, in eV", "methods_and_checks": ["Plane-wave PAW DFT in VASP 6.6.1, as the difference of total energies with and without a core hole, corrected on a surface for the hole's periodic images. Each functional takes the same structure, which r²SCAN+rVV10 in our DFT code relaxed, mostly from a learned potential's proposal. Each element's binding energies are tied to one measured line, so the functionals' agreement on their size shows little, and it's their changes between members that test them. The runs have a frozen core, and on our test molecules r²SCAN's 2p shifts of Al, Si, P and S were on average 6 to 7% larger than all-electron PySCF's, by up to 0.6 eV, and some metals' were off by as large a share or more. A small shift whose initial- and final-state parts nearly cancel can be off by a larger one. A member with unlike atoms of an element gives the sort that its note names. Unless the quantity names an element, that atom can be of another element from one member to the next, as the one that binds comes first. Outside metals each face has its own zero, its vacuum level, so a change of binding energy between faces includes that of their potentials, and spectra wouldn't show it as it stands. Members can differ in their site and coverage, and their own records have the known errors."], "members": [{"member": "bare Co(0001)", "note": "2p3/2 of Cl, bonded to 3 Co of the surface; counted from free SOCl2's Cl bonded to S", "r²SCAN": -2.81, "RPBE": -2.92, "PBEsol": -2.68}, {"member": "bare Cu(111)", "note": "2p3/2 of Cl, bonded to 3 Cu of the surface; counted from free SOCl2's Cl bonded to S", "r²SCAN": -3.32, "RPBE": -3.38, "PBEsol": -3.15}, {"member": "bare Mo(110)", "note": "2p3/2 of Cl, bonded to 3 Mo of the surface; counted from free SOCl2's Cl bonded to S", "r²SCAN": -2.46, "RPBE": -2.5, "PBEsol": -2.27}, {"member": "bare Ru(0001)", "note": "2p3/2 of Cl, bonded to 3 Ru of the surface; counted from free SOCl2's Cl bonded to S", "r²SCAN": -2.57, "RPBE": -2.57, "PBEsol": -2.31}, {"member": "bare Rh(111)", "note": "2p3/2 of Cl, bonded to 3 Rh of the surface; counted from free SOCl2's Cl bonded to S", "r²SCAN": -2.73, "RPBE": -2.71, "PBEsol": -2.44}, {"member": "bare W(110)", "note": "2p3/2 of Cl, bonded to 3 W of the surface; counted from free SOCl2's Cl bonded to S; its sort is unchecked against measurements", "r²SCAN": -1.92, "RPBE": -1.99, "PBEsol": -1.83}, {"member": "bare Ir(111)", "note": "2p3/2 of Cl, bonded to 3 Ir of the surface; counted from free SOCl2's Cl bonded to S", "r²SCAN": -2.17, "RPBE": -2.19, "PBEsol": -1.95}], "agreement": {"margin": 0.1, "all methods": {"on_each_member's_sign": {"agree": 7, "disagree": 0}, "on_each_pair's_order": {"agree": 19, "disagree": 0, "too_close_to_tell": 2}}, "RPBE against r²SCAN": {"on_each_member's_sign": {"agree": 7, "disagree": 0}, "on_each_pair's_order": {"agree": 19, "disagree": 0, "too_close_to_tell": 2}, "mean_difference": -0.04, "mean_absolute_difference_as_percent_of_the_mean_size": 1.8, "mean_absolute_difference_in_changes_between_members_as_percent_of_their_mean_size": 9.9}, "PBEsol against r²SCAN": {"on_each_member's_sign": {"agree": 7, "disagree": 0}, "on_each_pair's_order": {"agree": 19, "disagree": 0, "too_close_to_tell": 2}, "mean_difference": 0.193, "mean_absolute_difference_as_percent_of_the_mean_size": 7.5, "mean_absolute_difference_in_changes_between_members_as_percent_of_their_mean_size": 15.8}}}, {"quantity": "S 2p3/2 binding energy from the Fermi level, in eV", "methods_and_checks": ["Plane-wave PAW DFT in VASP 6.6.1, as the difference of total energies with and without a core hole, corrected on a surface for the hole's periodic images. Each functional takes the same structure, which r²SCAN+rVV10 in our DFT code relaxed, mostly from a learned potential's proposal. Each element's binding energies are tied to one measured line, so the functionals' agreement on their size shows little, and it's their changes between members that test them. The runs have a frozen core, and on our test molecules r²SCAN's 2p shifts of Al, Si, P and S were on average 6 to 7% larger than all-electron PySCF's, by up to 0.6 eV, and some metals' were off by as large a share or more. A small shift whose initial- and final-state parts nearly cancel can be off by a larger one. A member with unlike atoms of an element gives the sort that its note names. Unless the quantity names an element, that atom can be of another element from one member to the next, as the one that binds comes first. Outside metals each face has its own zero, its vacuum level, so a change of binding energy between faces includes that of their potentials, and spectra wouldn't show it as it stands. Members can differ in their site and coverage, and their own records have the known errors."], "members": [{"member": "bare Co(0001)", "note": "2p3/2 of S, bonded to 3 Co of the surface", "r²SCAN": 160.81, "RPBE": 160.95, "PBEsol": 161.07}, {"member": "bare Cu(111)", "note": "2p3/2 of S in OS, bonded to O, and to 2 Cu of the surface", "r²SCAN": 162.19, "RPBE": 162.29, "PBEsol": 162.39}, {"member": "bare Mo(110)", "note": "2p3/2 of S, bonded to 4 Mo of the surface", "r²SCAN": 161.61, "RPBE": 161.7, "PBEsol": 161.8}, {"member": "bare Ru(0001)", "note": "2p3/2 of S in OS, bonded to O, and to 2 Ru of the surface", "r²SCAN": 162.78, "RPBE": 162.84, "PBEsol": 162.91}, {"member": "bare Rh(111)", "note": "2p3/2 of S in OS, bonded to O, and to 3 Rh of the surface", "r²SCAN": 163.92, "RPBE": 163.93, "PBEsol": 163.98}, {"member": "bare W(110)", "note": "2p3/2 of S, bonded to 4 W of the surface; its sort is unchecked against measurements", "r²SCAN": 161.92, "RPBE": 162.01, "PBEsol": 162.09}, {"member": "bare Ir(111)", "note": "2p3/2 of S in OS, bonded to O, and to 2 Ir of the surface", "r²SCAN": 163.36, "RPBE": 163.4, "PBEsol": 163.46}], "agreement": {"margin": 0.1, "all methods": {"on_each_member's_sign": {"agree": 7, "disagree": 0}, "on_each_pair's_order": {"agree": 21, "disagree": 0}}, "RPBE against r²SCAN": {"on_each_member's_sign": {"agree": 7, "disagree": 0}, "on_each_pair's_order": {"agree": 21, "disagree": 0}, "mean_difference": 0.0757, "mean_absolute_difference_as_percent_of_the_mean_size": 0.0, "mean_absolute_difference_in_changes_between_members_as_percent_of_their_mean_size": 3.9}, "PBEsol against r²SCAN": {"on_each_member's_sign": {"agree": 7, "disagree": 0}, "on_each_pair's_order": {"agree": 21, "disagree": 0}, "mean_difference": 0.159, "mean_absolute_difference_as_percent_of_the_mean_size": 0.1, "mean_absolute_difference_in_changes_between_members_as_percent_of_their_mean_size": 6.3}}}, {"quantity": "shift from free SOCl2's S bonded to O and 2 Cl, in eV", "methods_and_checks": ["Plane-wave PAW DFT in VASP 6.6.1, as the difference of total energies with and without a core hole, corrected on a surface for the hole's periodic images. Each functional takes the same structure, which r²SCAN+rVV10 in our DFT code relaxed, mostly from a learned potential's proposal. Each element's binding energies are tied to one measured line, so the functionals' agreement on their size shows little, and it's their changes between members that test them. The runs have a frozen core, and on our test molecules r²SCAN's 2p shifts of Al, Si, P and S were on average 6 to 7% larger than all-electron PySCF's, by up to 0.6 eV, and some metals' were off by as large a share or more. A small shift whose initial- and final-state parts nearly cancel can be off by a larger one. A member with unlike atoms of an element gives the sort that its note names. Unless the quantity names an element, that atom can be of another element from one member to the next, as the one that binds comes first. Outside metals each face has its own zero, its vacuum level, so a change of binding energy between faces includes that of their potentials, and spectra wouldn't show it as it stands. Members can differ in their site and coverage, and their own records have the known errors."], "members": [{"member": "bare Co(0001)", "note": "2p3/2 of S, bonded to 3 Co of the surface; counted from free SOCl2's S bonded to O and 2 Cl", "r²SCAN": -8.57, "RPBE": -8.35, "PBEsol": -7.99}, {"member": "bare Cu(111)", "note": "2p3/2 of S in OS, bonded to O, and to 2 Cu of the surface; counted from free SOCl2's S bonded to O and 2 Cl", "r²SCAN": -7.35, "RPBE": -7.18, "PBEsol": -6.85}, {"member": "bare Mo(110)", "note": "2p3/2 of S, bonded to 4 Mo of the surface; counted from free SOCl2's S bonded to O and 2 Cl", "r²SCAN": -8.16, "RPBE": -7.94, "PBEsol": -7.62}, {"member": "bare Ru(0001)", "note": "2p3/2 of S in OS, bonded to O, and to 2 Ru of the surface; counted from free SOCl2's S bonded to O and 2 Cl", "r²SCAN": -6.57, "RPBE": -6.38, "PBEsol": -6.08}, {"member": "bare Rh(111)", "note": "2p3/2 of S in OS, bonded to O, and to 3 Rh of the surface; counted from free SOCl2's S bonded to O and 2 Cl", "r²SCAN": -5.33, "RPBE": -5.19, "PBEsol": -4.89}, {"member": "bare W(110)", "note": "2p3/2 of S, bonded to 4 W of the surface; counted from free SOCl2's S bonded to O and 2 Cl; its sort is unchecked against measurements", "r²SCAN": -7.55, "RPBE": -7.39, "PBEsol": -7.15}, {"member": "bare Ir(111)", "note": "2p3/2 of S in OS, bonded to O, and to 2 Ir of the surface; counted from free SOCl2's S bonded to O and 2 Cl", "r²SCAN": -5.47, "RPBE": -5.33, "PBEsol": -5.06}], "agreement": {"margin": 0.1, "all methods": {"on_each_member's_sign": {"agree": 7, "disagree": 0}, "on_each_pair's_order": {"agree": 21, "disagree": 0}}, "RPBE against r²SCAN": {"on_each_member's_sign": {"agree": 7, "disagree": 0}, "on_each_pair's_order": {"agree": 21, "disagree": 0}, "mean_difference": 0.177, "mean_absolute_difference_as_percent_of_the_mean_size": 2.5, "mean_absolute_difference_in_changes_between_members_as_percent_of_their_mean_size": 2.7}, "PBEsol against r²SCAN": {"on_each_member's_sign": {"agree": 7, "disagree": 0}, "on_each_pair's_order": {"agree": 21, "disagree": 0}, "mean_difference": 0.48, "mean_absolute_difference_as_percent_of_the_mean_size": 6.9, "mean_absolute_difference_in_changes_between_members_as_percent_of_their_mean_size": 5.3}}}, {"quantity": "O 1s binding energy from the Fermi level, in eV", "methods_and_checks": ["Plane-wave PAW DFT in VASP 6.6.1, as the difference of total energies with and without a core hole, corrected on a surface for the hole's periodic images. Each functional takes the same structure, which r²SCAN+rVV10 in our DFT code relaxed, mostly from a learned potential's proposal. Each element's binding energies are tied to one measured line, so the functionals' agreement on their size shows little, and it's their changes between members that test them. The runs have a frozen core, and on our test molecules r²SCAN's 2p shifts of Al, Si, P and S were on average 6 to 7% larger than all-electron PySCF's, by up to 0.6 eV, and some metals' were off by as large a share or more. A small shift whose initial- and final-state parts nearly cancel can be off by a larger one. A member with unlike atoms of an element gives the sort that its note names. Unless the quantity names an element, that atom can be of another element from one member to the next, as the one that binds comes first. Outside metals each face has its own zero, its vacuum level, so a change of binding energy between faces includes that of their potentials, and spectra wouldn't show it as it stands. Members can differ in their site and coverage, and their own records have the known errors."], "members": [{"member": "bare Co(0001)", "note": "1s of O, bonded to 3 Co of the surface", "r²SCAN": 529.2, "RPBE": 529.44, "PBEsol": 529.67}, {"member": "bare Cu(111)", "note": "1s of O in OS, bonded to S, and to Cu of the surface", "r²SCAN": 529.44, "RPBE": 529.51, "PBEsol": 529.68}, {"member": "bare Mo(110)", "note": "1s of O, bonded to 3 Mo of the surface", "r²SCAN": 530.2, "RPBE": 530.28, "PBEsol": 530.48}, {"member": "bare Ru(0001)", "note": "1s of O in OS, bonded to S, and to Ru of the surface", "r²SCAN": 529.76, "RPBE": 529.84, "PBEsol": 530.0}, {"member": "bare Rh(111)", "note": "1s of O in OS, bonded to S", "r²SCAN": 529.82, "RPBE": 529.91, "PBEsol": 530.03}, {"member": "bare W(110)", "note": "1s of O, bonded to 3 W of the surface; its sort is unchecked against measurements", "r²SCAN": 530.51, "RPBE": 530.59, "PBEsol": 530.78}, {"member": "bare Ir(111)", "note": "1s of O in OS, bonded to S, and to Ir of the surface", "r²SCAN": 530.07, "RPBE": 530.14, "PBEsol": 530.31}], "agreement": {"margin": 0.1, "all methods": {"on_each_member's_sign": {"agree": 7, "disagree": 0}, "on_each_pair's_order": {"agree": 19, "disagree": 0, "too_close_to_tell": 2}}, "RPBE against r²SCAN": {"on_each_member's_sign": {"agree": 7, "disagree": 0}, "on_each_pair's_order": {"agree": 19, "disagree": 0, "too_close_to_tell": 2}, "mean_difference": 0.101, "mean_absolute_difference_as_percent_of_the_mean_size": 0.0, "mean_absolute_difference_in_changes_between_members_as_percent_of_their_mean_size": 9.5}, "PBEsol against r²SCAN": {"on_each_member's_sign": {"agree": 7, "disagree": 0}, "on_each_pair's_order": {"agree": 19, "disagree": 0, "too_close_to_tell": 2}, "mean_difference": 0.279, "mean_absolute_difference_as_percent_of_the_mean_size": 0.1, "mean_absolute_difference_in_changes_between_members_as_percent_of_their_mean_size": 15.5}}}, {"quantity": "shift from free SOCl2's O bonded to S, in eV", "methods_and_checks": ["Plane-wave PAW DFT in VASP 6.6.1, as the difference of total energies with and without a core hole, corrected on a surface for the hole's periodic images. Each functional takes the same structure, which r²SCAN+rVV10 in our DFT code relaxed, mostly from a learned potential's proposal. Each element's binding energies are tied to one measured line, so the functionals' agreement on their size shows little, and it's their changes between members that test them. The runs have a frozen core, and on our test molecules r²SCAN's 2p shifts of Al, Si, P and S were on average 6 to 7% larger than all-electron PySCF's, by up to 0.6 eV, and some metals' were off by as large a share or more. A small shift whose initial- and final-state parts nearly cancel can be off by a larger one. A member with unlike atoms of an element gives the sort that its note names. Unless the quantity names an element, that atom can be of another element from one member to the next, as the one that binds comes first. Outside metals each face has its own zero, its vacuum level, so a change of binding energy between faces includes that of their potentials, and spectra wouldn't show it as it stands. Members can differ in their site and coverage, and their own records have the known errors."], "members": [{"member": "bare Co(0001)", "note": "1s of O, bonded to 3 Co of the surface; counted from free SOCl2's O bonded to S", "r²SCAN": -4.92, "RPBE": -4.79, "PBEsol": -4.42}, {"member": "bare Cu(111)", "note": "1s of O in OS, bonded to S, and to Cu of the surface; counted from free SOCl2's O bonded to S", "r²SCAN": -4.85, "RPBE": -4.89, "PBEsol": -4.59}, {"member": "bare Mo(110)", "note": "1s of O, bonded to 3 Mo of the surface; counted from free SOCl2's O bonded to S", "r²SCAN": -4.3, "RPBE": -4.29, "PBEsol": -3.98}, {"member": "bare Ru(0001)", "note": "1s of O in OS, bonded to S, and to Ru of the surface; counted from free SOCl2's O bonded to S", "r²SCAN": -4.33, "RPBE": -4.31, "PBEsol": -4.02}, {"member": "bare Rh(111)", "note": "1s of O in OS, bonded to S; counted from free SOCl2's O bonded to S", "r²SCAN": -4.19, "RPBE": -4.13, "PBEsol": -3.88}, {"member": "bare W(110)", "note": "1s of O, bonded to 3 W of the surface; counted from free SOCl2's O bonded to S; its sort is unchecked against measurements", "r²SCAN": -3.71, "RPBE": -3.74, "PBEsol": -3.5}, {"member": "bare Ir(111)", "note": "1s of O in OS, bonded to S, and to Ir of the surface; counted from free SOCl2's O bonded to S", "r²SCAN": -3.51, "RPBE": -3.52, "PBEsol": -3.25}], "agreement": {"margin": 0.1, "all methods": {"on_each_member's_sign": {"agree": 7, "disagree": 0}, "on_each_pair's_order": {"agree": 18, "disagree": 0, "too_close_to_tell": 3}}, "RPBE against r²SCAN": {"on_each_member's_sign": {"agree": 7, "disagree": 0}, "on_each_pair's_order": {"agree": 19, "disagree": 0, "too_close_to_tell": 2}, "mean_difference": 0.02, "mean_absolute_difference_as_percent_of_the_mean_size": 1.0, "mean_absolute_difference_in_changes_between_members_as_percent_of_their_mean_size": 10.8}, "PBEsol against r²SCAN": {"on_each_member's_sign": {"agree": 7, "disagree": 0}, "on_each_pair's_order": {"agree": 18, "disagree": 0, "too_close_to_tell": 3}, "mean_difference": 0.31, "mean_absolute_difference_as_percent_of_the_mean_size": 7.3, "mean_absolute_difference_in_changes_between_members_as_percent_of_their_mean_size": 15.6}}}, {"quantity": "shift from the substrate's own line, of a surface atom that the species has changed, in eV", "methods_and_checks": ["Plane-wave PAW DFT in VASP 6.6.1, as the difference of total energies with and without a core hole, corrected on a surface for the hole's periodic images. Each functional takes the same structure, which r²SCAN+rVV10 in our DFT code relaxed, mostly from a learned potential's proposal. Each element's binding energies are tied to one measured line, so the functionals' agreement on their size shows little, and it's their changes between members that test them. The runs have a frozen core, and on our test molecules r²SCAN's 2p shifts of Al, Si, P and S were on average 6 to 7% larger than all-electron PySCF's, by up to 0.6 eV, and some metals' were off by as large a share or more. A small shift whose initial- and final-state parts nearly cancel can be off by a larger one. A member with unlike atoms of an element gives the sort that its note names. Unless the quantity names an element, that atom can be of another element from one member to the next, as the one that binds comes first. Outside metals each face has its own zero, its vacuum level, so a change of binding energy between faces includes that of their potentials, and spectra wouldn't show it as it stands. Members can differ in their site and coverage, and their own records have the known errors."], "members": [{"member": "bare Co(0001)", "note": "2p3/2 of surface Co bonded to 9 Co, and to O of the species; its own record has a doubt", "r²SCAN": 0.08, "RPBE": 0.02, "PBEsol": 0.0}, {"member": "bare Cu(111)", "note": "2p3/2 of surface Cu bonded to 9 Cu, and to O of the species", "r²SCAN": -0.32, "RPBE": -0.31, "PBEsol": -0.29}, {"member": "bare Mo(110)", "note": "3d5/2 of surface Mo bonded to 10 Mo, and to O of the species", "r²SCAN": -0.03, "RPBE": -0.06, "PBEsol": -0.06}, {"member": "bare Ru(0001)", "note": "3d5/2 of surface Ru bonded to 9 Ru, and to O of the species", "r²SCAN": -0.08, "RPBE": -0.07, "PBEsol": -0.05}, {"member": "bare Rh(111)", "note": "3d5/2 of surface Rh bonded to 9 Rh, and to S of the species", "r²SCAN": -0.19, "RPBE": -0.21, "PBEsol": -0.22}, {"member": "bare W(110)", "note": "4f7/2 of surface W bonded to 10 W, and to O of the species; its sort is unchecked against measurements", "r²SCAN": -0.06, "RPBE": -0.06, "PBEsol": -0.06}, {"member": "bare Ir(111)", "note": "4f7/2 of surface Ir bonded to 9 Ir, and to O of the species", "r²SCAN": -0.14, "RPBE": -0.13, "PBEsol": -0.13}], "agreement": {"margin": 0.1, "all methods": {"on_each_member's_sign": {"agree": 3, "disagree": 0, "too_close_to_tell": 4}, "on_each_pair's_order": {"agree": 10, "disagree": 0, "too_close_to_tell": 11}}, "RPBE against r²SCAN": {"on_each_member's_sign": {"agree": 3, "disagree": 0, "too_close_to_tell": 4}, "on_each_pair's_order": {"agree": 10, "disagree": 0, "too_close_to_tell": 11}, "mean_difference": -0.0114, "mean_absolute_difference_as_percent_of_the_mean_size": 15.6, "mean_absolute_difference_in_changes_between_members_as_percent_of_their_mean_size": 20.0}, "PBEsol against r²SCAN": {"on_each_member's_sign": {"agree": 3, "disagree": 0, "too_close_to_tell": 4}, "on_each_pair's_order": {"agree": 10, "disagree": 0, "too_close_to_tell": 11}, "mean_difference": -0.01, "mean_absolute_difference_as_percent_of_the_mean_size": 23.3, "mean_absolute_difference_in_changes_between_members_as_percent_of_their_mean_size": 30.6}}}]}